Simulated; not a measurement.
{"formula": "YCo2Al10", "space_group": "Cmcm", "property": "plasma frequency and Fermi velocity", "method": {"name": "r²SCAN", "program": "The DFT code and BoltzTraP2 26.3.1", "known_error": "In our tests on 28 metals, its plasma frequencies missed the measured ones by 13% in the median and were mostly too high, most of all in the magnets Fe and FeSn, at 1.7 and 2.6 times the measured."}, "notes": ["BoltzTraP2 interpolated the bands from 1688 irreducible k-points. The sums over the Fermi surface are at 300 K, without spin–orbit coupling. The plasma frequency is Drude's, unscreened. All electrons are taken to have one mean free path λ, which isn't calculated. Correlations that make electrons heavier are left out.", "The remaining notes are on the crystal's structure and ground state.", "r²SCAN puts the magnetic metals Cr, Fe and Co too low in energy beside many of their compounds, so one that has been made can seem unstable, most of all where that element is among its competing phases."], "structure": {"cell": {"a": 8.825, "b": 10.083, "c": 8.897}, "sites": [["Y", "4c", 0, 0.1255, 0.25], ["Co", "8d", 0.25, 0.25, 0], ["Al", "8e", 0.2252, 0, 0], ["Al", "8f", 0, 0.1577, 0.5983], ["Al", "8f", 0, 0.3765, 0.052], ["Al", "8g", 0.149, 0.6269, 0.25], ["Al", "8g", 0.2298, 0.3625, 0.25]], "relaxed_in": "r²SCAN", "starting_structure": "a guess, made by putting other elements into another crystal's structure, and relaxing or resizing it with learned potentials"}, "values": {"plasma_frequency_eV": 2.64, "rms_fermi_velocity_1e5_m_per_s": 3.46, "resistivity_times_mean_free_path_1e-16_ohm_m2": 27.4, "lowest_plasma_frequency_eV": 2.32, "highest_plasma_frequency_eV": 2.84, "resistivity_times_mean_free_path_along_best_axis_1e-16_ohm_m2": 22.2, "resistivity_times_mean_free_path_along_worst_axis_1e-16_ohm_m2": 35.9}, "ground_state": {"method": "r²SCAN", "program": "dft", "energy_above_hull_meV_per_atom": 2, "magnetic_order": "none"}, "notes_on_the_results": {"notes": ["The plasma frequency is 2.84 eV along c, 2.74 along a and 2.32 along b, with a root mean square of 2.64. On their own k-mesh, these sums have 0.34 states per eV and atom at the Fermi level.", "The resistivity times λ is 22.2 × 10⁻¹⁶ Ω m² along c, 27.2 along a and 35.9 along b, with a harmonic mean of 27.4."]}, "run_times": {"this_property": ["r²SCAN single point with band energies, 10 runs (26 atoms, 128 k-points): from 13 s (bands at 42 k-points) to 54 s (bands at 844 k-points) on 16 vCPUs, summing to 5.4 min.", "BoltzTraP2, band interpolation and Boltzmann transport, 5 runs (26 atoms, 9 bands): from 2 s (42 irreducible k-points) to 22 s (1,688 irreducible k-points) on 4 vCPUs (AMD EPYC), summing to 38 s.", "Together these used 89 vCPU-minutes."]}}